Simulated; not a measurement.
{"formula": "TlPbPuBr6", "space_group": "P-31c", "property": "magnetic ground state among collinear orders", "method": {"name": "r²SCAN+U (U = 1 eV on Pu)", "program": "dft", "known_error": "Our tests don't give its error for the magnetic order of a compound of Np or Pu, and it can choose the wrong order, or give one to a crystal that really has none."}, "notes": ["The moments are spins alone, and a site's is that within a sphere whose radius is about 0.4 of its atom's shortest bond.", "The values with spin–orbit coupling rest on a further run, with no atom moved and the spins started along c. All the others leave it out. A small change in an actinide's spin doesn't show that the coupling matters little.", "The moments on plutonium are the spins alone, without the orbital moment, which opposes the spin and is usually as large or larger. The real moments on plutonium, and their order, may be quite different, or they may vanish. With five 5f electrons plutonium's real moment is about 1 μB at most, and with six it is zero, so a larger spin here doesn't mean a larger real moment.", "With spin–orbit coupling a gap in r²SCAN+U is usually too narrow, so it needn't be nearer the real one than the gap without."], "caution": "Some of these results are doubtful; see the notes after them.", "structure": {"cell": {"a": 7.694, "c": 13.909}, "sites": [["Tl", "2b", 0, 0, 0], ["Pb", "2c", "1/3", "2/3", 0.25], ["Pu", "2d", "2/3", "1/3", 0.25], ["Br", "12i", 0.0141, 0.3702, 0.631]], "relaxed_in": "r²SCAN+U (U = 1 eV on Pu)", "starting_structure": "a calculated one from the Alexandria database"}, "values": {"magnetic_order": "ferromagnetic", "kind_of_order_is_decided_in_this_method": false, "net_moment_μB_per_formula_unit": 5.0, "magnetisation_T": 0.16, "site_moments_μB": {"Pu": 4.81}, "with_spin_orbit": {"sizes_of_spin_moments_μB": {"Pu": 4.65}, "net_spin_moment_μB_per_formula_unit": 4.86}, "without_it_on_the_same_k_points": {"sizes_of_spin_moments_μB": {"Pu": 4.81}, "net_spin_moment_μB_per_formula_unit": 5.0}}, "ground_state": {"method": "r²SCAN+U", "program": "dft", "energy_above_hull_meV_per_atom": 20}, "notes_on_the_results": {"notes": ["The magnetic order is undecided, since the lowest states are too close to rank with confidence. One of them has opposed spins and no net moment, and the values are for another. The spins lie 7.7 Å or more apart and hardly couple, so they would be paramagnetic at all but the lowest temperatures.", "This is the lowest state found from nine collinear starts. The gap depends on the order: in r²SCAN+U and on the same k-points, another state, with opposed spins and no net moment, has a gap that is 0.07 eV wider.", "An order of the f orbitals shifts atoms by up to 0.02 Å, which is averaged out in the structure that is given. Before that averaging, Pu has 6 Br (2 at 2.88, 2 at 2.89 and 2 at 2.91 Å).", "The electrons with a U may settle in several states, and this is the lowest that a search found in this cell. The orbitals with a U have less symmetry than the starting structure, and the atoms were free to follow. A run that starts from free atoms' orbitals, with high parallel spins, ends instead in another insulating state. That lies 8 meV per atom above the lowest state that a search of the orbitals finds, with both on a starting guess that a learned potential had relaxed and DFT hadn't."]}}